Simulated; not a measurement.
{"formula": "AcNpO4", "space_group": "C2/c", "property": "Mössbauer parameters", "of": {"nucleus": "237Np"}, "method": {"name": "r²SCAN", "program": "dft", "known_error": "In our tests its isomer shifts missed 6 measured ones by 6 mm/s on average, of a range of 92."}, "notes": ["The parameters are for atoms at rest. They are calculated with harder PAW data than usual. Velocities are for the γ ray of 59.54 keV. They are calculated without the U, on the structure and in the magnetic order that r²SCAN+U gave. The coupling is eQVzz, for the ground level's tabulated quadrupole moment Q of +3886 mb (Stone, IAEA, INDC(NDS)-0833, 2021).", "The isomer shift is against NpAl₂, from the density at the nucleus by a straight line that is fitted to the measured shifts of 6 sites. So few sites, of which only one is in a metal, make the known error itself unsure. The one of Np(VI) was missed by 16 mm/s when it was left out of the fit. We haven't compared this nucleus's calculated couplings with measured ones.", "Spin–orbit coupling is left out, which can move the gradients at and beside Np. In our tests it moved some heavy elements' by next to nothing, and Bi's in Bi₂Se₃ by over half.", "The gradients are those of the magnetic state, whose order, uneven filling of the orbitals or slight distortion can give a site a gradient or an asymmetry that the structure's symmetry forbids.", "The remaining notes are on the crystal's structure and ground state.", "The ground state's moments on neptunium are the spins alone, without the orbital moments that spin–orbit coupling brings. The real moments on neptunium, and their order, may be quite different, or they may vanish.", "r²SCAN+U can choose the wrong magnetic order, or give one to a crystal that really has none."], "caution": "The crystal's structure or ground state is in some doubt; see the notes after the results.", "values": {"sites": {"Np": {"isomer_shift_mm_per_s": -28, "quadrupole_coupling_mm_per_s": null}}}, "structure": {"cell": {"a": 7.587, "b": 11.463, "c": 5.632, "beta": 129.58}, "sites": [["Ac", "4e", 0, 0.1305, 0.25], ["Np", "4e", 0, 0.6041, 0.25], ["O", "8f", 0.1675, 0.2759, 0.6887], ["O", "8f", 0.2192, 0.4844, 0.2461]], "relaxed_in": "r²SCAN+U (U = 1 eV on Np)", "starting_structure": "a calculated one from the Open Quantum Materials Database"}, "ground_state": {"method": "r²SCAN+U", "program": "dft", "energy_above_hull_meV_per_atom": 36, "magnetic_order": "ferromagnetic", "kind_of_order_is_decided_in_this_method": false}, "notes_on_the_results": {"notes": ["At Np the calculation gives a quadrupole coupling eQVzz of ±88.61 mm/s, from Vzz = ±45.3 and η = 0.97, with Vzz in 10²¹ V/m².", "No quadrupole coupling is given as a value, since the f shell may be partly filled, and this calculation can't be relied on for which of its orbitals are filled.", "No hyperfine field is given, since at Np it usually comes mostly from the 5f electrons' orbital moment, which needs spin–orbit coupling.", "The remaining notes are on the crystal's structure and ground state.", "The crystal lies 36 meV per atom above another structure of this formula, one from our own calculations in space group C2/c too but with its atoms arranged differently.", "The magnetic order is undecided, since the lowest states are too close to rank with confidence.", "The gap depends on the order: in r²SCAN+U and on the same k-points, another state, with opposed spins and no net moment, has a gap that is 0.11 eV wider.", "The electrons with a U may settle in several states, and this is the lowest that a search found in this cell."]}, "run_times": {"this_property": ["r²SCAN single point (12 atoms, 48 k-points, spin-polarised): 72 s on 4 vCPUs (Intel Xeon).", "r²SCAN single point (12 atoms, 200 k-points, spin-polarised): 59 s on 16 vCPUs (Intel Xeon).", "r²SCAN single point with electric field gradients (12 atoms, 200 k-points, spin-polarised, 800 eV cutoff): 75 s on 16 vCPUs (Intel Xeon).", "Together these used 41 vCPU-minutes."]}}